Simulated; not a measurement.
{"formula": "Tb6Er2YSc3", "space_group": "C2/m", "property": "vacancy", "of": {"defect": "Er vacancy", "charge": 0}, "method": {"name": "r²SCAN supercell, relaxed in a fixed cell", "program": "our DFT code", "known_error": "In 25 pure metals the vacancy's energy was 0.3 eV from the measured one on average and up to 1.1 eV off; no alloy or metallic compound was checked, and of magnetic compounds only two oxides, whose O vacancies were 0.3 and 0.9 eV too high."}, "notes": ["It is in a ferrimagnetic supercell of 48 atoms that repeats every 12.1 Å.", "The remaining notes are on the crystal's structure and ground state.", "Tb and Er are calculated as trivalent, with their 4f electrons held in the core, so those moments and levels are left out. Their PAW files are pslibrary's, regenerated with an added f projector that was set by agreement with VASP."], "caution": "Some of these results are doubtful; see the notes after them.", "structure": {"cell": {"a": 6.079, "b": 10.52, "c": 11.572, "beta": 100.04}, "sites": [["Tb", "4i", 0.2485, 0, 0.7412], ["Tb", "8j", 0.2466, 0.3327, 0.7413], ["Er", "4g", 0, 0.3333, 0], ["Y", "2a", 0, 0, 0], ["Sc", "2d", 0, 0.5, 0.5], ["Sc", "4h", 0, 0.1667, 0.5]], "relaxed_in": "r²SCAN", "starting_structure": "a calculated one from the Alexandria database"}, "values": {"formation_energy_with_its_atom_put_in_its_element_eV": 1.64, "the_same_with_no_atom_moved_eV": 1.68, "element_as": "hcp Er (space group P6_3/mmc, with weak ferromagnetic 5d moments in r²SCAN; another order or stacking of that metal may lie slightly lower)", "change_of_net_moment_without_4f_moments_muB": null}, "ground_state": {"method": "r²SCAN", "program": "our DFT code", "energy_above_hull_meV_per_atom": 77, "magnetic_order_without_4f_moments": "ferrimagnetic", "kind_of_order_is_decided_in_this_method": false}, "notes_on_the_results": {"notes": ["Those differ slightly, which adds to the error of any difference between the runs, and can by itself fail a check.", "Another defect let the crystal relax to a form that is 16 meV per atom lower, so the crystal is unstable at 0 K, and these numbers are for the undistorted form.", "Relaxing moves the nearest atoms: 3 Er by 0.05 Å outwards; 3 Y by 0.01 Å inwards; 6 Tb by 0.03 Å outwards.", "The defect is counted from a perfect supercell that has only 2.7 μB at these runs' smearing and k-points, against 3.4 at the crystal's own, so its moment is unsure.", "A learned potential (PET-OMat) gave DFT its first guess, and found no other low minimum by pushing the atoms around this vacancy.", "The 4f electrons of Tb and Er are held in the core, so their moments are left out, and their number can't change beside a vacancy.", "The crystal lies above a mixture that has elemental Er, so Er's chemical potential in it may be above the element's, which would raise the energy by as much.", "The remaining notes are on the crystal's structure and ground state.", "The magnetic order is undecided, since the lowest states are too close to rank with confidence. DFT often gives a metal weak moments, outside its 4f shells, that the real one lacks, so this one's may not be real.", "Its lanthanide's own metal may have a lower magnetic order or stacking than we have counted, which could raise the energy above the hull slightly."]}, "run_times": {"this_property": ["The learned potential PET-OMat, relaxations of a supercell with a vacancy (47 atoms, 1 defect position): 21 s on 16 vCPUs (AMD EPYC).", "Our DFT code, r²SCAN relaxation in a fixed cell, 2 runs (18 k-points, spin-polarised, 4 steps): 4.0 min (47 atoms) and 7.4 min (48 atoms) on 16 vCPUs (AMD EPYC).", "Our DFT code, r²SCAN single point, 3 runs (spin-polarised): from 1.9 min (12 atoms, 72 k-points) to 1.8 h (47 atoms, 5×5×5 k-mesh) on 16 vCPUs (Intel Xeon), summing to 2.0 h.", "Our DFT code, r²SCAN single point, with its SCF unconverged (47 atoms, 18 k-points, spin-polarised): 31 min on 16 vCPUs (Intel Xeon).", "Our DFT code, r²SCAN single point (47 atoms, 18 k-points, spin-polarised): 43 min on 32 vCPUs (Intel Xeon).", "Together these used 66 vCPU-hours.", "Its runs, timed or not, include those on the perfect crystal, but not any shared ones behind its element's energy."]}}